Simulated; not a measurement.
{"formula": "Mg4Ag2Zn3", "space_group": "P-3m1", "property": "orbital make-up of the electronic states", "method": {"name": "r²SCAN, with Löwdin's projections of the states", "program": "our DFT code", "known_error": "In our tests on 61 crystals, our DFT code and VASP agreed within 0.05 eV on a centre and 1 point on a share nine times in ten, but another choice of orbitals often changes a share by 10 to 60% of itself, and typically moves a centre by 0.1 eV, or by 0.3 for an early metal's d and 0.7 for a metal's p."}, "notes": ["Our DFT code projects the states on free atoms' orbitals, made orthogonal by Löwdin's method, and our own script averages over energy, so counts and shares are approximate.", "A shell's centre is the mean energy of the middle 80% of its filled states, over all its element's atoms, and its marks are the means around their 10% and 90% points. Its count includes its share of the bonds, so a formally empty shell has one too.", "In our tests against measurement (in arXiv:1505.05245 and arXiv:2007.11150), r²SCAN put the d states of Zn and Cd 1.6 to 3.2 eV too high.", "Energies are from the Fermi level, and states are counted down to −12 eV, or −17 for Zn 3d. A shell may have gaps between its marks, so its centre is a mean and needn't be a level. Weight in a distant band can pull a mark far out, and the centre too.", "Densities of states are of both spins, and are converged to about 5%, except beside narrow peaks and in dips. Those at the Fermi level are averaged over about 0.1 eV, so beside a steep edge they take in its tail."], "caution": "Some of these results are doubtful; see the notes after them.", "values": {"filled_shells": {"Ag 4d": {"electrons_per_atom": 9.9, "centre_eV": -5.69, "lower_mark_eV": -6.2, "upper_mark_eV": -5.1}, "Zn 3d": {"electrons_per_atom": 10.0, "centre_eV": -7.79, "lower_mark_eV": -8.0, "upper_mark_eV": -7.4}}, "states_at_the_fermi_level_per_eV_per_atom": 0.25, "mean_states_per_eV_per_atom_in_ranges_from_the_fermi_level": {"−1.5 to 0 eV": 0.27, "−0.3 to 0 eV": 0.24, "0 to 0.3 eV": 0.26, "0 to 1.5 eV": 0.28}, "shares_at_the_fermi_level_percent": {"Ag 4d": 2, "Zn 3d": 1, "the rest": 97}, "states_at_the_fermi_level_per_eV_per_atom_of_its_element": {"Ag 4d": 0.023, "Zn 3d": 0.004}}, "structure": {"cell": {"a": 4.575, "c": 8.616}, "sites": [["Mg", "2c", 0, 0, 0.3276], ["Mg", "2d", "1/3", "2/3", 0.1126], ["Ag", "2d", "1/3", "2/3", 0.7849], ["Zn", "1a", 0, 0, 0], ["Zn", "2d", "1/3", "2/3", 0.4726]], "relaxed_in": "r²SCAN", "starting_structure": "a calculated one from the Alexandria database"}, "ground_state": {"method": "r²SCAN", "program": "our DFT code", "energy_above_hull_meV_per_atom": 74, "magnetic_order": "none"}, "notes_on_the_results": {"notes": ["Within 1.5 eV of the Fermi level the density of states, per eV and atom and averaged over about 0.1 eV, is highest (0.33) at +1.00 eV. Within 1.5 eV of the Fermi level it is lowest (0.24) at −0.70 eV.", "The rest of the states lies in shells that aren't named, such as most elements' outer s, or in no orbital, as between the atoms. At the Fermi level it is so large that the named shells are a poor description. Most metals' empty p shells aren't projected on, so their neighbours' counts and shares take in part of that weight.", "The remaining notes are on the crystal's structure and ground state.", "The crystal's relaxation began in space group C2/m with 9 atoms in the primitive cell, and ended within 0.03 Å of the higher symmetry of space group P-3m1."]}, "run_times": {"this_property": ["Our DFT code, r²SCAN single point with density of states (9 atoms, 324 k-points, 2,312-point k-mesh for the density of states): 29 s on 16 vCPUs (AMD EPYC)."]}}